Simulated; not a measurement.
{"material": "amorphous Ge₉Se₆₇S₂₄", "nominal_atomic_percent": {"Ge": 9.0, "S": 24.0, "Se": 67.0}, "how_its_cells_were_made": "A learned potential (a NEP) cooled 6 melts of about 100 atoms (starting temperature 1200 K) at 0.7 K/ps, under 0.3 GPa, and another, PET-MAD, annealed them. VASP, in r²SCAN+rVV10 without spin, then relaxed each glass's atoms and volume at 0 K. The melts were cooled under a load, which was chosen to bring six trial glasses near their measured densities. So fast a quench leaves more disorder than a real glass has, and the composition may really crystallise or unmix.", "cell": "Number 1 of 6. One cell's values scatter about the glass's.", "atoms_in_the_cell": {"Ge": 9, "S": 24, "Se": 67}, "structure": {"method": "A learned potential's quench, last relaxed in r²SCAN+rVV10 by our DFT code.", "cubic_cell_side_angstrom": 14.333, "positions_angstrom": {"Ge": [[1.56, 8.89, 1.18], [6.42, 9.42, 1.84], [5.29, 0.85, 0.58], [5.72, 0.2, 11.56], [6.81, 11.46, 4.52], [9.74, 10.04, 11.14], [12.65, 9.9, 10.53], [12.88, 6.84, 0.63], [11.82, 5.66, 11.84]], "S": [[3.01, 5.31, 11.15], [4.1, 0.28, 13.11], [9.98, 5.9, 13.13], [11.42, 8.39, 5.94], [13.64, 5.89, 13.08], [8.85, 5.69, 9.29], [6.42, 3.07, 6.16], [2.38, 4.74, 0.89], [3.57, 4.29, 7.86], [2.83, 11.56, 12.51], [2.59, 8.16, 13.65], [7.54, 1.12, 12.51], [4.14, 14.08, 2.14], [4.98, 1.45, 9.82], [9.27, 3.57, 1.21], [6.09, 7.88, 8.18], [10.87, 10.27, 9.2], [7.87, 8.55, 7.49], [13.39, 8.15, 6.23], [2.38, 10.97, 1.27], [8.57, 9.87, 2.4], [11.5, 9.37, 12.36], [8.53, 10.04, 4.45], [5.17, 10.51, 3.32]], "Se": [[11.35, 13.93, 7.7], [14.05, 11.82, 10.55], [1.25, 1.86, 4.62], [10.53, 7.21, 0.51], [7.46, 8.23, 13.24], [7.49, 0.04, 0.13], [10.3, 13.23, 2.59], [14.04, 8.07, 9.99], [13.56, 9.1, 0.91], [9.0, 4.89, 5.82], [14.32, 13.59, 1.93], [7.38, 13.6, 3.62], [13.88, 3.33, 5.31], [8.36, 2.61, 2.93], [10.82, 11.62, 0.94], [14.08, 11.77, 8.18], [13.11, 1.16, 12.41], [7.41, 1.25, 6.77], [2.69, 3.31, 12.03], [1.98, 11.59, 7.48], [12.23, 12.77, 13.83], [5.98, 7.09, 1.7], [3.71, 11.97, 10.51], [1.47, 12.06, 2.96], [11.24, 3.46, 10.98], [10.62, 1.95, 0.49], [13.36, 2.65, 10.5], [4.86, 6.12, 12.11], [2.03, 5.57, 6.98], [4.18, 2.79, 6.3], [6.45, 4.44, 11.8], [9.31, 13.65, 8.87], [5.6, 3.21, 0.99], [6.97, 4.43, 9.53], [13.65, 5.61, 2.52], [6.95, 6.51, 3.77], [10.85, 7.48, 3.98], [11.96, 2.15, 2.4], [8.3, 1.4, 9.04], [10.35, 1.78, 4.07], [2.07, 9.25, 4.68], [8.9, 11.99, 12.22], [2.84, 1.79, 10.26], [11.25, 12.11, 6.19], [1.32, 0.67, 0.6], [6.12, 10.13, 13.94], [0.09, 4.29, 7.37], [3.85, 3.88, 2.36], [12.06, 12.94, 4.17], [10.74, 13.39, 11.99], [4.73, 8.04, 6.42], [7.82, 8.61, 10.98], [2.36, 7.6, 3.01], [0.86, 14.13, 5.6], [10.85, 5.17, 4.43], [2.59, 13.83, 7.27], [14.15, 9.77, 4.83], [7.93, 10.78, 7.77], [5.24, 0.2, 4.0], [0.42, 3.86, 1.42], [10.03, 4.46, 7.94], [5.14, 6.09, 5.19], [6.01, 12.25, 10.91], [0.73, 14.28, 12.77], [12.3, 6.56, 9.66], [6.0, 11.64, 6.75], [1.73, 9.65, 12.24]]}}, "density": {"method": "The volume that VASP's r²SCAN+rVV10 gave after the learned potential's quench.", "known_error": "It was about 4% under the measured density in 32 chalcogenide glasses and films.", "g_per_cm3": 3.79}, "thermal_conductivity": {"method": "Calculated by the harmonic theory of Allen and Feldman, in r²SCAN+rVV10 without spin, by our plane-wave PAW DFT code. That relaxed the cell's atoms again at its volume, to 0.003 eV/Å, and found its force constants by perturbation theory, at 300 eV and Γ. They were interpolated to 4×4×4 wavevectors, with the long-ranged forces of the Born charges. A mode's diffusivity sums its couplings to the others by the heat flux, and we gave that sum's delta function a Gaussian's standard deviation of 0.4 meV, which is four spacings of the lower half of the modes. The modes have Bose–Einstein statistics, and the structure is frozen at every temperature. Anharmonicity, the long free paths of sound waves, any electrons' heat and a film's interfaces are left out.", "known_error": "It usually reads low, and it failed its check on changes. For about 35 chalcogenide glasses and films at room temperature, it gave a median of about 0.75 of the measured value, and 0.6 to 1.15 for eight in ten. Most bulk selenides read about 0.7, as did Ge₂Sb₂Te₅, the best-measured film, while one laboratory's films and two Te-rich glasses mostly read high. It followed the changes among bulk Ge–Ga–Se glasses, but among like tellurides it did worse than assuming none. Other temperatures are unchecked, and many such glasses soften or crystallise below 600 K.", "at_300_k_w_per_m_k": 0.123, "along_x_y_and_z_at_300_k_w_per_m_k": [0.112, 0.127, 0.131], "by_temperature_w_per_m_k": {"100 K": 0.115, "150 K": 0.12, "200 K": 0.122, "250 K": 0.123, "300 K": 0.123, "400 K": 0.124, "500 K": 0.124, "600 K": 0.125}}, "dielectric_response": {"method": "Perturbation theory in r²SCAN+rVV10 by our DFT code, on one shifted k-point, with the ions' part from the harmonic modes at Γ. One soft mode can dominate that part in a cell.", "known_error": "These weren't checked against measurements, and defect levels in a quenched cell's gap can inflate them. In 99 chalcogenide cells the electronic constant was a median 6% above that of a method in VASP, and the static one 9%.", "electronic_dielectric_constant": 6.38, "static_dielectric_constant": 7.39, "mean_born_charges_e": {"Ge": 2.38, "S": -0.62, "Se": -0.1}}, "run_times": ["r²SCAN+rVV10 relaxation, perturbation theory with a field and Allen–Feldman sums in our DFT code (100 atoms): 948 s on 16 vCPUs (AMD EPYC)."]}